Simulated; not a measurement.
{"title": "SiCl₃* + H* → SiCl₂* + HCl(g), at neighbouring atoms of two dimers in one row (Ge–SiCl₃ and Ge–H) on otherwise H-covered Ge(001)-2×1", "sort": "elimination from an adsorbed fragment", "process": "epitaxy on Ge from the vapour, or its doping, pretreatment or contamination", "equation": "SiCl₃* + H* → SiCl₂* + HCl(g)", "surface": "H-covered Ge(001)-2×1: rows of dimers, eight to a cell. Each dangling bond bears H, except at the reacting site. The site is neighbouring atoms of two dimers in one row (Ge and Ge), of which the first bears SiCl₃ and the second H. In the equation, * marks a group on the surface.", "series": [{"series": "elimination from an adsorbed fragment, as the reaction changes (crystal: Ge; face: (001)-2×1; cover of the other sites: H; site: neighbouring atoms of two dimers in one row)", "what_changes": "the reaction", "here": "SiCl₃* + H* → SiCl₂* + HCl(g), at neighbouring atoms of two dimers in one row (Ge–SiCl₃ and Ge–H)"}, {"series": "elimination from an adsorbed fragment, as the crystal changes (reaction: SiCl₃* + H* → SiCl₂* + HCl(g); face: (001)-2×1; cover of the other sites: H; site: neighbouring atoms of two dimers in one row)", "what_changes": "the crystal", "here": "Ge, at neighbouring atoms of two dimers in one row (Ge–SiCl₃ and Ge–H)"}, {"series": "elimination from an adsorbed fragment, as the site changes (reaction: SiCl₃* + H* → SiCl₂* + HCl(g); crystal: Ge; face: (001)-2×1; cover of the other sites: H)", "what_changes": "the site", "here": "at neighbouring atoms of two dimers in one row (Ge–SiCl₃ and Ge–H)"}], "method": {"slab": "The slab has 7 atomic layers, and was built at the bulk's r²SCAN+rVV10 lattice constants. Its lowest two layers are held, as is the underside's ending of H. The top's reconstruction and cover were chosen, and weren't tested against others. For this record DFT relaxed all but the 64 held atoms of the slab's 163 (Ge₁₁₂SiH₄₇Cl₃), in a periodic cell of 16.00 by 16.00 Å at 90° (2.56 nm²) that is 25 Å high.", "dft": "Plane-wave PAW DFT in our DFT code, with a cutoff of 510 eV (around which the plane waves fade out), the single k-point (0.25, 0.25), Gaussian smearing of 0.02 eV and a dipole correction. Each gas is one molecule in a box, at the same cutoff. Structures were converged on r²SCAN+rVV10's own forces, to 0.03 eV/Å unless a doubt says otherwise, by our optimiser, in which a learned potential only chooses the next point. Each energy is then a single point with a search for lower electronic states, magnetic ones included. The values in HSE06-D3(BJ), rev-vdW-DF2 and RPBE are such single points on r²SCAN+rVV10's structures, and not those methods' own minima or saddles. RPBE has no dispersion term, so can put a state that dispersion binds, as it does a large adsorbed molecule, far too high.", "search": "Paths were searched with the potential PET-MAD (PET-MAD-S 1.6, learned from r²SCAN without spin), with D3(BJ) added. From 6 choices of reacting atoms it relaxed 100 poses with the bonds half made, tried to climb from 13 of them to saddles, and drove the bonds from 10 other starts, and found 23 paths, repeats included. The choices were of these sorts: the group's Cl leaves with the other site's H; the group's Cl leaves with the other site's H, and its Si atom bonds to that site. 3 of the lowest paths were then tried in DFT. The record gives one that runs downhill from the gas if there is one, and otherwise the lowest, preferring those without side reactions. Each saddle has a negative curvature in DFT, and was followed down on both sides. A lower path, or another reaction altogether, may exist.", "clusters": "A value “on a cluster” is the slab's in HSE06-D3(BJ), plus the named method's less HSE06-D3(BJ)'s on H11Cl3Ge5Si, which is cut from each structure around the reacting atoms, with H on its 9 cut bonds. A gas is its own cluster. Those runs are our DFT code's, all-electron and scalar-relativistic, with the functionals in x2c-TZVPPall with added diffuse functions, and with no counterpoise correction. Whatever the cluster leaves out, such as most of a molecule's binding by dispersion, stays the hybrid's. As a test of the cut, the change from r²SCAN+rVV10 to HSE06-D3(BJ) in the barrier differs by 0.04 eV between cluster and slab, or 1% of that value.", "zero_point_terms": "They are harmonic, from the vibrations of 11 atoms at and around the reacting bonds, with all the others held. Each is for r²SCAN+rVV10's own states, and needn't suit a method whose value is between others."}, "known_errors": ["This sort of step hasn't been checked against measurements. Where 17 of our saddles' energies from the gas were set against experiments, mostly for small molecules on silicon and metals, r²SCAN+rVV10 was off by 0.38 eV on average (70% of their mean size), and too low in 16. On the same structures the error was 0.30 eV (55%) in rev-vdW-DF2, 0.28 eV (51%) in RPBE.", "In 94 random steps of this kind, a second search with two to four times the tries found a path more than 0.1 eV lower, or one with no barrier, in 6, where barriers averaged 1.0 eV. Six slower ones hadn't ended, and neither search can find a mechanism that wasn't among its routes.", "On our structures, mostly of non-metals, VASP's single points repeated 133 of r²SCAN+rVV10's barriers to 0.008 eV on average (1% of their mean size), and 159 reaction energies to 0.012 eV (1%). A finer k-mesh moved such values by under 0.01 eV on average (under 1%), and by 0.17 eV at most.", "Energies are electronic ones, extrapolated to no smearing, with no zero-point, thermal or entropy terms and no spin–orbit coupling. They hold for this slab and coverage, and the slab's size wasn't varied for this case."], "reacting_bonds": {"site_and_mechanism": "the group's Cl leaves with the other site's H, and its Si atom bonds to that site", "bonds_to_form": ["Cl161–H159", "Si160–Ge15"], "bonds_to_break": ["Si160–Cl161", "Ge15–H159"]}, "outcome": "One saddle was found on the path.", "values": [{"quantity": "barrier", "definition": "The energy of the saddle less that of the surface before the step.", "eV": {"r²SCAN+rVV10": 2.83, "HSE06-D3(BJ)": 2.9, "rev-vdW-DF2": 2.43, "RPBE": 2.41, "ωB97M-V on a cluster": 3.27}, "agreement": "The slab's 3 methods with dispersion span 0.47 eV, or 17% of r²SCAN+rVV10's value.", "zero_point_term_to_add_eV": {"r²SCAN+rVV10": -0.11}}, {"quantity": "reverse barrier", "definition": "The energy of the saddle less that of the path's end.", "eV": {"r²SCAN+rVV10": 1.21, "HSE06-D3(BJ)": 1.31, "rev-vdW-DF2": 1.06, "RPBE": 1.02, "ωB97M-V on a cluster": 1.49}, "agreement": "The slab's 3 methods with dispersion span 0.25 eV, or 21% of r²SCAN+rVV10's value.", "zero_point_term_to_add_eV": {"r²SCAN+rVV10": -0.08}}, {"quantity": "reaction energy", "definition": "The energy of the products apart less that of the surface before the step. It's negative where the step releases energy. The surface after was relaxed from this path's end, and may not be in its lowest form.", "eV": {"r²SCAN+rVV10": 1.92, "HSE06-D3(BJ)": 1.92, "rev-vdW-DF2": 1.63, "RPBE": 1.28, "ωB97M-V on a cluster": 2.08}, "agreement": "The slab's 3 methods with dispersion agree on the sign, and span 0.29 eV, or 15% of r²SCAN+rVV10's value. RPBE, without dispersion, has the same sign as r²SCAN+rVV10.", "zero_point_term_to_add_eV": {"r²SCAN+rVV10": -0.06}}, {"quantity": "reaction energy before anything leaves", "definition": "The energy of the path's end less that of the surface before the step.", "eV": {"r²SCAN+rVV10": 1.62, "HSE06-D3(BJ)": 1.59, "rev-vdW-DF2": 1.36, "RPBE": 1.38, "ωB97M-V on a cluster": 1.78}, "agreement": "The slab's 3 methods with dispersion agree on the sign, and span 0.26 eV, or 16% of r²SCAN+rVV10's value. RPBE, without dispersion, has the same sign as r²SCAN+rVV10.", "zero_point_term_to_add_eV": {"r²SCAN+rVV10": -0.02}}, {"quantity": "desorption energy of what leaves", "definition": "The energy of the products apart less that of the path's end. It includes the surface's relaxation afterwards, and no barrier to it was searched for.", "eV": {"r²SCAN+rVV10": 0.29, "HSE06-D3(BJ)": 0.33, "rev-vdW-DF2": 0.27, "RPBE": -0.11, "ωB97M-V on a cluster": 0.3}, "agreement": "The slab's 3 methods with dispersion agree on the sign, and span 0.06 eV, or 21% of r²SCAN+rVV10's value. RPBE, without dispersion, has the opposite sign to r²SCAN+rVV10.", "zero_point_term_to_add_eV": {"r²SCAN+rVV10": -0.04}}], "rate_constants": {"about": "log₁₀ of rates in s⁻¹ over one saddle at one site, by harmonic transition-state theory. Each takes its method's energies, and r²SCAN+rVV10's quantum vibrations of the atoms that the zero-point terms cover, with those under 50 cm⁻¹ raised to that. The spread is that of the methods with dispersion. It isn't the whole error, since tunnelling, other paths, anharmonic motion and the other atoms' entropy are left out. None is given where a barrier is too low for the theory, or from a molecule that the method binds by under 3kT. They haven't been checked against measurements, and aren't rates of growth or etching.", "tables": [{"of": "From the surface before the step over the saddle.", "rates": [{"celsius": 300, "log10_per_second": {"r²SCAN+rVV10": -10.5, "HSE06-D3(BJ)": -11.2, "rev-vdW-DF2": -7.0, "RPBE": -6.8, "ωB97M-V on a cluster": -14.4}, "spread_in_decades": 7.4}, {"celsius": 400, "log10_per_second": {"r²SCAN+rVV10": -6.9, "HSE06-D3(BJ)": -7.4, "rev-vdW-DF2": -3.9, "RPBE": -3.7, "ωB97M-V on a cluster": -10.2}, "spread_in_decades": 6.3}, {"celsius": 500, "log10_per_second": {"r²SCAN+rVV10": -4.2, "HSE06-D3(BJ)": -4.7, "rev-vdW-DF2": -1.6, "RPBE": -1.4, "ωB97M-V on a cluster": -7.1}, "spread_in_decades": 5.5}]}, {"of": "Backwards from the path's end over the saddle. The molecule can desorb instead, so this doesn't rank gases by how readily they react.", "rates": [{"celsius": 300, "log10_per_second": {"r²SCAN+rVV10": 2.1, "HSE06-D3(BJ)": 1.2, "rev-vdW-DF2": 3.4, "RPBE": null, "ωB97M-V on a cluster": -0.3}, "spread_in_decades": 3.7}, {"celsius": 400, "log10_per_second": {"r²SCAN+rVV10": 3.6, "HSE06-D3(BJ)": 2.8, "rev-vdW-DF2": 4.7, "RPBE": null, "ωB97M-V on a cluster": 1.5}, "spread_in_decades": 3.2}, {"celsius": 500, "log10_per_second": {"r²SCAN+rVV10": 4.7, "HSE06-D3(BJ)": 4.0, "rev-vdW-DF2": 5.6, "RPBE": null, "ωB97M-V on a cluster": 2.9}, "spread_in_decades": 2.7}]}]}, "states": {"about": "All of these are r²SCAN+rVV10's, unless a key names another method. An atom's number is its place in the cell, and a bonded neighbour is any atom within about 1.3 times the sum of the covalent radii, which at a saddle can be a mere contact. Energies count from the surface before the step, with any arriving gas far away. An imaginary wavenumber is from DFT's curvature along a direction that the optimiser's model gave, so its size is a lower limit. Stiff vibrations are the harmonic ones above 1300 cm⁻¹, of the atoms around the reacting bonds alone. Bader's charges are left out where their basins were doubtful, and on a slab with covalent bonds between like atoms, where their signs can mislead. Löwdin's are on another scale, and are too positive by the electrons that their orbitals miss, as their mean shows. A slab's gap and edges are those of the whole thin slab at its k-points, surface states and underside included, so they aren't the material's own. Those points omit Γ, so they can overstate even the slab's gap, and serve only to compare states. Where a molecule has no bound empty level, its LUMO is a state of its box. The dipole is the whole cell's, and is positive where its positive end is on top.", "in_order": [{"state": "the surface before the step", "is": "a minimum", "energy_eV": 0.0, "lengths_Å": {"Cl161–H159": 6.0, "Si160–Ge15": 4.64, "Si160–Cl161": 2.06, "Ge15–H159": 1.53}, "stiff_vibrations_per_cm": [2053, 2072], "bonded_neighbours_Å": {"Ge15": "H159 1.53, Ge31 2.45, Ge27 2.45, Ge16 2.49", "H159": "Ge15 1.53", "Si160": "Cl162 2.05, Cl161 2.06, Cl163 2.06, Ge11 2.37", "Cl161": "Si160 2.06"}, "loewdin_charges_e": {"Ge15": 0.1, "H159": -0.01, "Si160": 0.93, "Cl161": -0.22, "mean of all atoms": 0.03}, "gap_eV": {"r²SCAN+rVV10": 1.77, "HSE06-D3(BJ)": 2.16}, "band_edges_from_the_vacuum_eV": {"r²SCAN+rVV10": {"highest_filled": -5.25, "lowest_empty": -3.48}, "HSE06-D3(BJ)": {"highest_filled": -5.43, "lowest_empty": -3.27}}, "dipole_e_Å": 0.0}, {"state": "the path's start", "is": "a minimum", "energy_eV": 0.01, "lengths_Å": {"Cl161–H159": 3.2, "Si160–Ge15": 4.33, "Si160–Cl161": 2.05, "Ge15–H159": 1.53}}, {"state": "the saddle", "is": "a saddle", "energy_eV": 2.83, "lengths_Å": {"Cl161–H159": 1.41, "Si160–Ge15": 3.18, "Si160–Cl161": 2.71, "Ge15–H159": 2.05}, "angles_deg": {"Si160–Cl161–H159": 67, "Ge15–H159–Cl161": 167, "Cl161–Si160–Ge15": 71, "H159–Ge15–Si160": 52}, "imaginary_wavenumber_per_cm": 305, "stiff_vibrations_per_cm": [2042], "bonded_neighbours_Å": {"Ge15": "Ge27 2.44, Ge16 2.51, Ge31 2.54", "H159": "Cl161 1.41", "Si160": "Cl162 2.06, Cl163 2.07, Cl161 2.71, Ge11 2.46", "Cl161": "H159 1.41, Si160 2.71"}, "loewdin_charges_e": {"Ge15": -0.13, "H159": 0.18, "Si160": 0.76, "Cl161": -0.17, "mean of all atoms": 0.03}, "gap_eV": {"r²SCAN+rVV10": 0.85, "HSE06-D3(BJ)": 1.18}, "dipole_e_Å": -0.06}, {"state": "the path's end", "is": "a minimum", "energy_eV": 1.62, "lengths_Å": {"Cl161–H159": 1.29, "Si160–Ge15": 2.45, "Si160–Cl161": 4.22, "Ge15–H159": 3.58}, "stiff_vibrations_per_cm": [2053, 2789], "bonded_neighbours_Å": {"Ge15": "Ge27 2.45, Ge16 2.50, Ge31 2.52, Si160 2.45", "H159": "Cl161 1.29", "Si160": "Cl163 2.06, Cl162 2.10, Ge15 2.45, Ge11 2.46", "Cl161": "H159 1.29"}, "loewdin_charges_e": {"Ge15": -0.05, "H159": 0.25, "Si160": 0.69, "Cl161": -0.19, "mean of all atoms": 0.03}, "gap_eV": {"r²SCAN+rVV10": 1.52, "HSE06-D3(BJ)": 1.91}, "dipole_e_Å": -0.07}, {"state": "the surface after the step", "is": "a minimum", "lengths_Å": {"Si160–Ge15": 2.46}, "stiff_vibrations_per_cm": [2053], "bonded_neighbours_Å": {"Ge15": "Ge27 2.45, Ge16 2.50, Ge31 2.53, Si160 2.46", "Si160": "Cl163 2.06, Cl162 2.07, Ge11 2.46, Ge15 2.46"}, "loewdin_charges_e": {"Ge15": -0.05, "Si160": 0.71, "mean of all atoms": 0.03}, "gap_eV": {"r²SCAN+rVV10": 1.53, "HSE06-D3(BJ)": 1.92}, "band_edges_from_the_vacuum_eV": {"r²SCAN+rVV10": {"highest_filled": -5.28, "lowest_empty": -3.75}, "HSE06-D3(BJ)": {"highest_filled": -5.46, "lowest_empty": -3.55}}, "dipole_e_Å": -0.03}, {"state": "the leaving gas", "is": "a molecule of HCl", "lengths_Å": {"Cl161–H159": 1.28}, "stiff_vibrations_per_cm": [2972], "bonded_neighbours_Å": {"H159": "Cl161 1.28", "Cl161": "H159 1.28"}, "loewdin_charges_e": {"H159": 0.28, "Cl161": -0.19, "mean of all atoms": 0.05}, "homo_lumo_gap_eV": {"r²SCAN+rVV10": 7.77, "HSE06-D3(BJ)": 8.29}}]}, "structures": {"about": "Positions in Å of the reacting groups and the atoms that hold them, with the vacuum along +z. The slab is periodic in its plane, so two bonded atoms may be printed a cell apart. The minima and saddles are r²SCAN+rVV10's.", "the path's start": "Ge11 8.79 8.01 15.29; Ge15 8.75 12.01 15.33; Ge16 11.25 12.01 15.34; Ge27 8.13 10.02 14.05; Ge31 8.12 14.00 14.06; H159 8.20 12.03 16.77; Si160 8.09 8.33 17.53; Cl161 9.41 9.60 18.46; Cl162 6.25 9.23 17.59; Cl163 8.00 6.60 18.62", "the saddle": "Ge11 8.80 8.17 15.21; Ge15 8.73 11.83 15.48; Ge16 11.23 11.97 15.32; Ge27 8.16 10.09 13.87; Ge31 8.12 13.91 14.18; H159 8.57 11.73 17.52; Si160 8.06 9.29 17.27; Cl161 8.62 11.38 18.89; Cl162 6.05 9.70 17.24; Cl163 8.39 8.01 18.86", "the path's end": "Ge11 8.77 8.22 15.34; Ge15 8.78 11.79 15.33; Ge16 11.28 11.95 15.30; Ge27 8.19 10.00 13.76; Ge31 8.09 13.94 14.21; H159 6.01 12.42 17.51; Si160 8.21 10.02 16.92; Cl161 6.23 13.70 17.51; Cl162 6.14 10.04 17.24; Cl163 9.09 10.03 18.79"}, "run_times": ["relaxations with the learned potential PET-MAD and D3(BJ) (163 atoms): 34 s on 8 vCPUs (Intel Xeon).", "search for the step's paths with the learned potential PET-MAD and D3(BJ) (163 atoms): 2,479 s on 16 vCPUs (AMD EPYC).", "r²SCAN+rVV10 relaxation in our DFT code, with the learned potential PET-MAD choosing the steps, 2 runs (161 to 163 atoms): 175 to 186 s each on 16 vCPUs (Intel Xeon).", "r²SCAN+rVV10 single point in our DFT code, with a search for lower electronic states, 6 runs (161 to 163 atoms): 352 to 1,843 s each on 16 vCPUs (AMD EPYC, Intel Xeon, Intel Xeon 6975P-C).", "r²SCAN+rVV10 search for saddles and their ends in our DFT code, with the learned potential PET-MAD choosing the steps, 2 runs (163 atoms): 5,141 to 54,294 s each on 16 vCPUs (AMD EPYC, Intel Xeon).", "r²SCAN+rVV10 relaxation of a molecule in our DFT code, with the learned potential PET-MAD choosing the steps (2 atoms): 11 s on 8 vCPUs (AMD EPYC).", "r²SCAN+rVV10 single point of a molecule in our DFT code, with a search for lower electronic states (2 atoms): 12 s on 8 vCPUs (AMD EPYC).", "rev-vdW-DF2 single point of a molecule in our DFT code, with a search for lower electronic states (2 atoms): 11 s on 8 vCPUs (AMD EPYC).", "RPBE single point of a molecule in our DFT code, with a search for lower electronic states (2 atoms): 7 s on 8 vCPUs (AMD EPYC).", "HSE06-D3(BJ) single point of a molecule in our DFT code, with a search for lower electronic states (2 atoms): 8 s on 8 vCPUs (AMD EPYC).", "rev-vdW-DF2 single point in our DFT code, with a search for lower electronic states (163 atoms): 242 s on 16 vCPUs (AMD EPYC).", "RPBE single point in our DFT code, with a search for lower electronic states (163 atoms): 420 s on 16 vCPUs (Intel Xeon).", "HSE06-D3(BJ) single point in our DFT code, with a search for lower electronic states (163 atoms): 52 s on one H100.", "rev-vdW-DF2 single points on 3 structures in our DFT code, with a search for lower electronic states (163 atoms): 853 s on 16 vCPUs (Intel Xeon).", "RPBE single points on 3 structures in our DFT code, with a search for lower electronic states (163 atoms): 410 s on 16 vCPUs (Intel Xeon).", "HSE06-D3(BJ) single points on 3 structures in our DFT code, with a search for lower electronic states (163 atoms): 130 s on one H100.", "r²SCAN+rVV10 force constants by finite differences in our DFT code, 4 runs (161 to 163 atoms): 1,690 to 8,918 s each on 16 vCPUs (Intel Xeon).", "r²SCAN+rVV10 force constants by finite differences in our DFT code (2 atoms): 22 s on 8 vCPUs (AMD EPYC).", "single points of a molecule or a capped cluster in HSE06-D3(BJ), ωB97M-V, r²SCAN+rVV10, in a triple-zeta basis, in our DFT code, 5 runs (2 to 20 atoms): 3 to 38 s each on 8 vCPUs (AMD EPYC)."]}